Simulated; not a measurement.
{"formula": "Ca2LaYSe4", "space_group": "P2/m", "property": "band gap", "method": {"name": "HSE06, without phonons or spin–orbit coupling", "program": "dft", "known_error": "In our tests HSE06 closed several narrow gaps, of up to 0.3 eV, and an optical one of 0.75 eV. A zero can also be false where the real crystal has a lower symmetry."}, "notes": ["The calculation keeps the crystal's symmetry, so it could miss a gap that needs orbitals or charges to order, or atoms to pair."], "values": {"band_gap_eV": 0.0}, "structure": {"cell": {"a": 7.2, "b": 4.146, "c": 7.287, "beta": 109.16}, "sites": [["Ca", "1a", 0, 0, 0], ["Ca", "1e", 0.5, 0.5, 0], ["La", "1f", 0, 0.5, 0.5], ["Y", "1g", 0.5, 0, 0.5], ["Se", "2m", 0.262, 0, 0.7579], ["Se", "2n", 0.2584, 0.5, 0.2491]], "relaxed_in": "r²SCAN+rVV10", "starting_structure": "a calculated one from the Alexandria database"}, "ground_state": {"method": "r²SCAN+rVV10", "program": "dft", "energy_above_hull_meV_per_atom": 46, "band_gap_eV": 0.0, "magnetic_order": "none"}, "run_times": {"this_property": ["HSE06 single point with band energies (8 atoms, 80 k-points, bands at 8 k-points): 30 s on 16 vCPUs (AMD EPYC)."]}}